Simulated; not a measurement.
{"formula": "Pd3In", "space_group": "Pm-3m", "property": "shifts of the vibrations at Γ with pressure", "method": {"name": "harmonic modes at Γ, from force constants by perturbation theory in r²SCAN, in cells with 2% less and more volume, with the shape and atoms relaxed", "program": "The DFT code, with our own scripts for the modes and their slopes", "known_error": "In our only test on a metal, Sb, the slope was nearly twice the measured one, while in 14 insulators without moments, half of 62 measured slopes, all under 10 cm⁻¹ per GPa, were met within 0.4."}, "notes": ["A Grüneisen parameter is −d ln ν/d ln V, and a slope is that times the frequency over the bulk modulus, both at zero pressure and 0 K.", "In our tests, two codes' Grüneisen parameters differed by up to 0.15 for lines above 170 cm⁻¹, and mostly by up to 0.4 for those from 90 to 150, and none under 90 was compared. For a line near 90 cm⁻¹ that pressure softens fast, they were −5.9 and −4.4.", "In our tests on 20 non-magnetic metals in r²SCAN, 1.5 times the k-points along each axis changed the highest line's Grüneisen parameter by 3% or less in 18, and by 10 and 14% in the other two.", "The k-points can move a metal's low modes far: in our tests a denser mesh raised one by half in one metal, and made a large imaginary one real in another.", "The remaining notes are on the crystal's structure and ground state.", "A real form can lie above another if it is made at high pressure or temperature. DFT can also misrank two forms, as r²SCAN puts rutile above anatase, and hcp Co above bcc."], "caution": "Some of these results are doubtful; see the notes after them.", "values": {"highest_mode_slope_cm-1_per_GPa": 3.3, "highest_mode_gruneisen_parameter": 2.7, "least_gruneisen_parameter_of_modes_from_50_cm-1": 2.7, "modes": [{"frequency_cm-1": 119, "symmetry": "T1u", "allowed_in": "infrared", "gruneisen_parameter": 2.7, "slope_cm-1_per_GPa": 2.0, "kinetic_energy_and_motion": "In 58%, Pd 42%"}, {"frequency_cm-1": 125, "symmetry": "T2u", "allowed_in": "neither Raman nor infrared", "gruneisen_parameter": 2.8, "slope_cm-1_per_GPa": 2.2, "kinetic_energy_and_motion": "Pd 100%"}, {"frequency_cm-1": 196, "symmetry": "T1u", "allowed_in": "infrared", "gruneisen_parameter": 2.7, "slope_cm-1_per_GPa": 3.3, "kinetic_energy_and_motion": "Pd 84%, In 16%"}], "bulk_modulus_GPa": 160}, "structure": {"cell": {"a": 3.999}, "sites": [["Pd", "3c", 0, 0.5, 0.5], ["In", "1a", 0, 0, 0]], "relaxed_in": "r²SCAN", "starting_structure": "a calculated one from the Materials Project"}, "ground_state": {"method": "r²SCAN", "program": "dft", "energy_above_hull_meV_per_atom": 30, "magnetic_order": "none"}, "notes_on_the_results": {"notes": ["If it's really a metal, free electrons largely hide the infrared lines.", "A separate calculation of its harmonic spectrum, by frozen waves, found no imaginary mode at its own wavevectors.", "The remaining notes are on the crystal's structure and ground state.", "The crystal lies 30 meV per atom above another structure of this formula, one from the Materials Project in space group I4/mmm."]}, "run_times": {"this_property": ["r²SCAN relaxation in a fixed cell, 3 runs (4 atoms, 3,456 k-points, 1 step): 16 s each on 4 vCPUs (Intel Xeon), summing to 48 s.", "r²SCAN DFPT Γ-point phonons with their ground state, 3 runs (4 atoms, 3,456 k-points): 1.9 to 5.7 min each on 16 vCPUs, summing to 9.7 min.", "Together these used 2.6 vCPU-hours."]}}